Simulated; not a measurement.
{"formula": "NiCu", "space_group": "Pmmn", "property": "electric field gradients and quadrupole couplings", "method": {"name": "r²SCAN", "program": "our DFT code", "known_error": "In our tests on 74 crystals, none a known magnet or with a U, 83 quadrupole couplings lay typically 10% from the measured ones, but small ones can be far off, and in four salts with nearly degenerate d orbitals Fe's Mössbauer splittings were mostly 1.6 to 3 times too large."}, "notes": ["The gradients are for atoms at rest. Vzz is the tensor's principal value of largest size. A coupling is the size of eQVzz/h, for the isotope's tabulated quadrupole moment Q (Stone, IAEA, INDC(NDS)-0833, 2021).", "The gradient at Ni is less sure than the known error says. In our repeats of gradients over 0.3 × 10²¹ V/m² that passed our other checks, our DFT code's and VASP's sizes differed by over a quarter at 17 of 48 sites of Ni and 12 of 44 of Ir, against 4% of all others.", "The gradients are those of the magnetic state, whose order, uneven filling of the orbitals or slight distortion can give a site a gradient or an asymmetry that the structure's symmetry forbids. Where it makes a site's atoms differ, the largest is given. An NQR line leaves out the hyperfine field of that order, which would split it.", "The remaining notes are on the crystal's structure and ground state.", "r²SCAN can give a metal moments that are too large, or that the real one lacks, and can choose the wrong order."], "caution": "Some of these results are doubtful; see the notes after them.", "structure": {"origin_choice": 2, "cell": {"a": 2.483, "b": 4.08, "c": 4.314}, "sites": [["Ni", "2a", 0.25, 0.25, 0.0724], ["Cu", "2b", 0.25, 0.75, 0.4207]], "relaxed_in": "r²SCAN", "starting_structure": "a calculated one from the Alexandria database"}, "values": {"sites": {"Ni": {"Vzz_1e21_V_per_m2": -3.39, "asymmetry": 0.2, "isotope": "61Ni", "quadrupole_coupling_size_MHz": 13.3, "highest_NQR_line_MHz": 6.67}, "Cu": {"Vzz_1e21_V_per_m2": -0.51, "asymmetry": 0.64, "Vzz_axis": "along c", "isotope": "63Cu", "quadrupole_coupling_size_MHz": 2.72, "highest_NQR_line_MHz": 1.45}}}, "ground_state": {"method": "r²SCAN", "program": "our DFT code", "energy_above_hull_meV_per_atom": 62, "magnetic_order": "ferromagnetic", "kind_of_order_is_decided_in_this_method": false}, "notes_on_the_results": {"notes": ["By Löwdin's projections, Cu's d orbitals hold 9.78 electrons, and dxy + dx²−y² − (dxz + dyz)/2 − dz² is +0.01, with z along the axis of Vzz. These counts move charge from anions to cations, so they compare only between sites with like neighbours, and to about 0.03 electron. A positive imbalance makes Vzz more positive, but uneven p orbitals, which aren't counted, often outweigh it.", "At Ni, a coarser mesh of k-points may change the gradient by up to a quarter, or by 0.04 × 10²¹ V/m² where it is small.", "The remaining notes are on the crystal's structure and ground state.", "Another structure of this formula, one from the Materials Project in space group R-3m, lies 23 meV per atom below the crystal.", "The magnetic order is undecided, since the lowest states are too close to rank with confidence."]}, "run_times": {"this_property": ["Our DFT code, r²SCAN single point with electric field gradients, 2 runs (4 atoms, spin-polarised): 75 s (8,372 k-points) and 2.9 min (22,572 k-points) on 16 vCPUs (AMD EPYC).", "Our DFT code, r²SCAN single point (4 atoms, 4,800 k-points, spin-polarised): 48 s on 16 vCPUs (AMD EPYC).", "Together these used 79 vCPU-minutes."]}}